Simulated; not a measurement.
{"formula": "K6HF5", "space_group": "C2/m", "property": "refractive index and optical absorption", "method": {"name": "r²SCAN by independent particles, moved to HSE06's gap, without excitons, local fields, phonons or spin–orbit coupling", "program": "dft", "known_error": "In our tests on 54 crystals with direct gaps over 1.2 eV, it missed the refractive index measured below the gap by 3% on average, while Abbe numbers were about a quarter too high, and absorption near the edge was often only half the measured."}, "notes": ["The onsets rest on HSE06's gap, which is too narrow in such halides, and leave out excitons, which lower a real edge and so take back part of that error. In our tests on five, that gap lay from 1.5 eV under the measured edge of absorption to 0.3 above it.", "The remaining notes are on the crystal's structure and ground state.", "The gap in r²SCAN is typically 20 to 30% too narrow, by our tests."], "structure": {"cell": {"a": 6.565, "b": 11.37, "c": 6.564, "beta": 109.49}, "sites": [["K", "4i", 0.2551, 0, 0.7451], ["K", "8j", 0.2456, 0.33, 0.7474], ["H", "2a", 0, 0, 0], ["F", "2d", 0, 0.5, 0.5], ["F", "4g", 0, 0.3332, 0], ["F", "4h", 0, 0.1661, 0.5]], "relaxed_in": "r²SCAN", "starting_structure": "a calculated one from the Alexandria database"}, "values": {"refractive_index_at_long_wavelengths": 1.43, "electronic_permittivity": 2.06, "refractive_index_at_589_nm": 1.44, "birefringence_at_long_wavelengths": 0.0, "birefringence_at_589_nm": 0.0, "abbe_number": 55, "onset_of_direct_absorption_at_1_per_μm_eV": 5.99, "onset_above_band_gap_eV": 0.18, "onset_of_direct_absorption_at_10_per_μm_eV": 6.06, "direct_absorption_at_589_nm_per_μm": 0, "efficiency_of_an_ideal_solar_cell_0.5_μm_thick_by_direct_absorption_percent": 0.0}, "ground_state": {"method": "r²SCAN", "program": "dft", "energy_above_hull_meV_per_atom": 2, "magnetic_order": "none"}, "notes_on_the_results": {"notes": ["Every transition is moved up by 0.80 eV, which makes the least direct gap 5.99 eV, as in HSE06. The band gap in HSE06 is 5.81 eV, and without phonons nothing is absorbed between the two.", "The transition across r²SCAN's least direct gap, at Γ, is forbidden or nearly so: its Kane energy 2|p|²/m is under 0.01 eV. The first transition at that point whose mean Kane energy is 1 eV or more lies 2.46 eV higher. But absorption is strong just above that gap, so the transition across the least direct gap doesn't describe the edge.", "Up to 13 eV, the mean ε₂, smoothed by 0.1 eV, has 5 peaks, of which the lowest in energy and the most prominent are 0.93 at 6.3 eV, 1.6 at 7.2 eV, 0.86 at 9.0 eV and 1.6 at 11.5 eV."]}, "run_times": {"this_property": ["HSE06 single point with band energies (12 atoms, 3×3×3 k-mesh, bands at 6 k-points): 8 s on 16 vCPUs (AMD EPYC).", "r²SCAN single point with independent-particle optics (12 atoms, 80 k-points, 91 bands, k·p interpolation between the k-points): 53 s on 4 vCPUs (Intel Xeon).", "r²SCAN single point with independent-particle optics (12 atoms, 80 k-points, 1 k-point for the optics, 27 empty bands): 20 s on 4 vCPUs (Intel Xeon).", "Together these used 7.0 vCPU-minutes."]}}